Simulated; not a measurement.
{"formula": "Ag7AsS6", "space_group": "P2_13", "property": "point defect", "of": {"defect": "Ag vacancy", "site": ["Ag", "4a", 0.349, 0.349, 0.349]}, "method": {"name": "r²SCAN supercell at one k-point, searched from several starting structures in PBEsol, corrected for its size, and set against HSE06's band edges", "program": "VASP 6.6.1, with our DFT code for the band edges and the permittivity, and pydefect 0.10.1 for the correction"}, "notes": ["Charges from +1 to −1 were calculated, in a supercell of 56 atoms whose images lie 10.5 Å apart. There, at one mean-value k-point, away from Γ, VASP relaxed 13 defect structures with PBEsol, and then, with r²SCAN, the best at each charge that the defect held. A relaxation stops, often at its first step in the second functional, once it is predicted to gain under 4 meV more in the first or 8 meV in the second, and that gain is counted. One that runs out of steps may have up to 50 meV left. The size correction (after Kumagai and Oba) uses a static permittivity of 17.1. Of three sites it is on the one that is lowest at a charge of −1, by 0.05 and 0.06 eV in PBEsol. Its other charges were started only there, and on another site its levels may differ.", "The remaining notes are on the crystal's structure and ground state.", "r²SCAN puts Cu's and Ag's filled d levels too high, so such a compound's gap is typically 0.6 to 1.1 eV too narrow, and can close."], "caution": "Some of these results are doubtful; see the notes after them.", "structure": {"cell": {"a": 10.51}, "sites": [["Ag", "4a", 0.349, 0.349, 0.349], ["Ag", "12b", 0.0126, 0.2792, 0.0097], ["Ag", "12b", 0.0742, 0.8998, 0.7353], ["As", "4a", 0.7482, 0.7482, 0.7482], ["S", "4a", 0.217, 0.217, 0.217], ["S", "4a", 0.4819, 0.4819, 0.4819], ["S", "4a", 0.8691, 0.8691, 0.8691], ["S", "12b", 0.1294, 0.1219, 0.8631]], "relaxed_in": "r²SCAN", "starting_structure": "a measured one from the Crystallography Open Database"}, "values": {"stable_charges": null, "transition_levels": null, "formation_energy_with_fermi_level_at_valence_band_top_eV": null, "formation_energy_with_fermi_level_in_mid_gap_eV": null}, "ground_state": {"method": "r²SCAN", "program": "our DFT code", "energy_above_hull_meV_per_atom": 0, "magnetic_order": "none"}, "notes_on_the_results": {"notes": ["The band edges are HSE06's, by our DFT code, 1.5 eV apart. Aligned by the mean electrostatic potential, HSE06's valence-band top lies 0.48 eV below r²SCAN's, and its conduction-band bottom 0.18 eV above r²SCAN's, whose gap is 0.83 eV with the supercell's settings. Unless it is said below, a deep level stays put while those edges move, so its depth changes by that edge's shift.", "The defect's levels aren't settled, since at a charge of +1 the whole cell rearranged. Started from the same rearrangement, the perfect supercell gains nothing that matters in PBEsol, so the rearrangement is the defect's own, and reaches too far for this cell.", "The study goes on without counting those runs of the defect, so none of the numbers below is settled. As the Fermi level rises through the gap, the defect's charge goes from 0 to −1. (0/−1) lies 0.09 eV above the valence-band top and 1.41 eV below the conduction-band bottom. At a charge of 0 the hole has a wide orbital made of the band's own states, so that hole's energy is counted from the valence-band top, and moves with it from r²SCAN to HSE06.", "At a charge of −1, its 2 nearest S (at first 2.41 Å away) move by up to 0.1 Å outwards and 0.1 Å inwards. At a charge of 0, with one unpaired electron, its 2 nearest S (at first 2.41 Å away) move about 0.15 Å inwards.", "Formation energy, not settled: 0.54 eV with the Fermi level in mid-gap (1.20 eV at the valence-band top and −0.21 eV at the conduction-band bottom), under the conditions of growth that favour the defect most, with a chemical potential, counted from the element at 0 K, of −0.22 eV for Ag, in equilibrium with solid AgS₂ (structure by analogy) and solid Ag₃AsS₃ from the Materials Project. Under the conditions that favour it least, it costs 0.12 eV more. Where the energy is below zero, the defect would form until it had moved the Fermi level.", "At a charge of +1 at least one starting structure didn't settle, or rearranged the whole cell, and is left out.", "These further numbers aren't settled. A state at a charge of +1 isn't counted, since the whole cell rearranged. If it is counted, then by r²SCAN's own states, at +1, 0 and −1, (+1/−1) lies 0.55 eV above the valence-band top."], "on_the_method": {"known_error": "This sort of defect wasn't checked systematically, but donors' levels deeper than 0.1 eV were 0.4 eV from measured ones on average, and anion vacancies' 0.6 eV; formation energies were 0.5 eV off for Schottky and Frenkel pairs, nearly all in halides, and a like calculation of neutral oxygen vacancies was 0.8 eV off."}}, "run_times": {"this_property": ["Our DFT code, r²SCAN single point (56 atoms, 3×3×3 k-mesh): 19 s on 16 vCPUs (AMD EPYC).", "Our DFT code, HSE06 single point with band energies (56 atoms, 4 k-points, bands at 1 k-point): 3.6 min on 32 vCPUs (AMD EPYC).", "Our DFT code, r²SCAN single point with band energies (56 atoms, 3×3×3 k-mesh, bands at 4 k-points): 23 s on 16 vCPUs (AMD EPYC).", "Our DFT code, r²SCAN DFPT Γ-point phonons, permittivity and Born charges with their ground state (56 atoms, 3×3×3 k-mesh, further k-points of its own for the field's response): 18 min on 16 vCPUs (AMD EPYC).", "pydefect, finite-size charge corrections, 13 runs: 2 to 4 s each on 4 vCPUs (AMD EPYC), summing to 39 s.", "Its runs, timed or not, include those on the perfect crystal, and any on an element, but not those behind its hull of competing phases."]}}